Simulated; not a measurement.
{"conductor": "TaN (WC type)", "boundary": "Σ13 (31-40) twin boundary", "disorientation_deg": 27.8, "series": ["The resistance of grain boundaries in TaN (WC type): twins by 180° on planes through [0001]", "The resistance of grain boundaries in TaN (WC type): twins by 180° about the boundary's normal", "The resistance of the Σ13 (31-40) twin boundary in WC type conductors"], "method": "Landauer transmission at zero bias between two semi-infinite perfect crystals, from plane-wave PAW DFT in our DFT code, in r²SCAN, PBEsol, LAK (the meta-GGA of Lebeda, Aschebrock and Kümmel) and PBEsol+SOC (with spin–orbit coupling), all on one structure. The junction's potential comes from a slab of 196 atoms, with about 25 Å or more of each crystal, k-points that span 57 Å or more, Fermi–Dirac occupations at 300 K and no search for lower electronic states. Each crystal's potential comes from a bulk run of its own. The plane waves fade out smoothly around 510 eV in r²SCAN, 480 eV in PBEsol, 570 eV in LAK and 480 eV in PBEsol+SOC. The conductance per area, G, is averaged over the electrons' energies at 300 K, with the atoms at rest, and is summed over 886 inequivalent k-points in r²SCAN, which the program refined. With G₁ and G₂ the perfect crystals' ballistic conductances, the specific resistance is 1/G − (1/G₁ + 1/G₂)/2, a formula that takes the arriving electrons' directions to be randomised. 1 fΩ m² is 10⁻¹⁵ Ω m². In r²SCAN, PBEsol, LAK and PBEsol+SOC we left out the program's second self-consistent run, at 300 K and on refined k-points.", "structure_found_by": "The clean boundary is flat, ordered and at 0 K. 6,827 trials on interatomic potentials, ranked by the learned potential PET-MAD, proposed its forms, at the crystal's own composition. r²SCAN relaxed the best in a periodic bicrystal, whose boundaries are about 13 Å apart, and this is the lowest that ended soundly, or the simplest that ties with it. It was then set between two perfect crystals at r²SCAN's lattice, which were held at the offset of that bicrystal's grains, and r²SCAN relaxed the 19 Å between them again, in a slab with about 7 Å or more of each.", "tests": "On 15 ordered grain boundaries in 11 conductors, 25 Å of each crystal in the slab changed the resistance by at most 0.5%. Relaxing a region about 10 Å thicker around each of those boundaries changed its resistance by at most 2%. As a second code, SIESTA with TBtrans repeated 200 of our smaller ordered boundaries in PBEsol, on the same structures and by the same formula. Of those, 95 had a guest, and 183 were drawn at random. It gave no result on 2 more. Our DFT code's whole resistance differed from SIESTA's by a median 1.3%, and by at most 20%.", "lab_check": "We found no usable measurement of the resistance of a boundary or fault in such a compound. On elemental metals' clean boundaries this method missed its lab check, as in earlier studies, since real polycrystals resisted up to several times as much.", "doubts": ["Some of these results are doubtful; see the notes after them."], "results": {"r²SCAN": {"specific_resistance_fOhm_m2": 905, "conductance_per_fOhm_m2": 0.001071, "perfect_crystal's_ballistic_conductance_per_fOhm_m2": 0.0348, "percent_of_channels_reflected": 96.9, "program's_estimate_of_the_k_sum's_error_in_the_conductance_percent": 1.0}, "PBEsol": {"specific_resistance_fOhm_m2": 549, "conductance_per_fOhm_m2": 0.001751, "perfect_crystal's_ballistic_conductance_per_fOhm_m2": 0.0453, "percent_of_channels_reflected": 96.1, "program's_estimate_of_the_k_sum's_error_in_the_conductance_percent": 0.9}, "LAK": {"specific_resistance_fOhm_m2": 1510, "conductance_per_fOhm_m2": 0.0006467, "perfect_crystal's_ballistic_conductance_per_fOhm_m2": 0.0288, "percent_of_channels_reflected": 97.8, "program's_estimate_of_the_k_sum's_error_in_the_conductance_percent": 1.0}, "PBEsol+SOC": {"specific_resistance_fOhm_m2": 874, "conductance_per_fOhm_m2": 0.001074, "perfect_crystal's_ballistic_conductance_per_fOhm_m2": 0.0173, "percent_of_channels_reflected": 93.8, "program's_estimate_of_the_k_sum's_error_in_the_conductance_percent": 1.0}}, "range_across_methods_as_percent_of_their_mean": 100.3, "resistivity_that_one_such_boundary_across_a_line_every_10_nm_would_add_uOhm_cm": {"r²SCAN": 9050, "PBEsol": 5490, "LAK": 15100, "PBEsol+SOC": 8740}, "copper_calculated_likewise": {"boundary": "Σ5 (210)[001] symmetric tilt boundary", "specific_resistance_fOhm_m2": {"r²SCAN": 0.142, "PBEsol": 0.14, "LAK": 0.146}, "this_boundary's_over_that": {"r²SCAN": 6400, "PBEsol": 3900, "LAK": 10000}}, "the_boundary": {"about": "In r²SCAN, for the clean boundary in the periodic bicrystal. A bond joins unlike atoms within 2.78 Å. An atom is disturbed if its neighbours lie, as a root mean square, over a tenth of the shortest bond from their places in either grain.", "lattice_constants_A": [2.937, 2.937, 2.885], "energy_J_m2": 2.089, "excess_volume_A3_per_A2": 0.3, "repeat's_area_A2": 30.5, "the_boundary's_plane_is": "no mirror or glide plane", "disturbed_atoms_per_nm2": 65.5, "net_bonds_missing_per_nm2": 19.6, "shortest_distances_A": {"bicrystal": {"N–N": 2.59, "N–Ta": 2.0, "Ta–Ta": 2.83}, "bulk": {"N–N": 2.88, "N–Ta": 2.23, "Ta–Ta": 2.88}}}, "its_electrons": {"method": "r²SCAN", "percent_reflected_at_0.15_eV_below_the_Fermi_level_at_it_and_0.15_eV_above": [88, 97, 99], "least_and_most_Bader_charge_e": {"between_the_crystals": {"N": [-1.72, -1.62], "Ta": [1.27, 2.11]}, "in_the_lower_crystal": {"Ta": 1.66, "N": -1.66}}}, "structure": {"repeat_in_the_plane_A": [[2.8847, 0.0, 0.0], [0.0, 10.5877, 0.0]], "lower_crystal": {"fills_the_heights_below_A": 3.477, "vectors_A": [[2.8847, 0.0, 0.0], [0.0, 10.5877, 0.0], [0.0, -2.8505, 0.7053]], "atoms_A": [["Ta", -0.721, 1.729, 4.77], ["N", 0.721, 2.136, 6.416]]}, "atoms_between_A": [["N", 0.721, 2.95, 3.601], ["Ta", 2.164, 4.578, 4.064], ["N", 0.721, 0.104, 4.305], ["Ta", 2.164, 1.731, 4.779], ["N", 0.721, 7.839, 5.004], ["Ta", 2.164, 9.47, 5.476], ["N", 0.721, 4.986, 5.712], ["Ta", 2.164, 6.616, 6.173], ["N", 0.721, 2.133, 6.435], ["Ta", 2.164, 3.764, 6.896], ["N", 0.721, 9.875, 7.124], ["Ta", 2.164, 0.917, 7.62], ["N", 0.721, 7.03, 7.815], ["Ta", 2.164, 8.645, 8.281], ["N", 0.721, 4.184, 8.535], ["Ta", 2.164, 5.83, 8.984], ["N", 0.721, 1.35, 9.312], ["Ta", 2.164, 2.982, 9.753], ["N", 0.721, 9.022, 9.906], ["Ta", 2.164, 0.022, 10.422], ["N", 0.721, 6.285, 10.659], ["Ta", 2.164, 7.894, 11.227], ["N", 0.721, 3.468, 11.241], ["Ta", 2.164, 5.03, 11.728], ["N", 2.164, 1.138, 12.331], ["Ta", 0.721, 10.223, 12.875], ["N", 2.164, 6.525, 13.286], ["Ta", 0.721, 2.418, 13.4], ["N", 2.164, 3.943, 13.441], ["Ta", 0.721, 5.241, 14.259], ["N", 2.164, 9.942, 14.413], ["Ta", 2.164, 7.971, 14.744], ["N", 2.164, 1.96, 15.159], ["Ta", 0.721, 0.341, 15.636], ["N", 2.164, 4.823, 15.942], ["Ta", 0.721, 3.171, 16.354], ["N", 2.164, 7.591, 16.756], ["Ta", 0.721, 6.037, 17.073], ["N", 2.164, 10.488, 17.28], ["Ta", 0.721, 8.843, 17.735], ["N", 2.164, 2.752, 18.004], ["Ta", 0.721, 1.125, 18.466], ["N", 2.164, 5.599, 18.719], ["Ta", 0.721, 3.974, 19.18], ["N", 2.164, 8.464, 19.408], ["Ta", 0.721, 6.827, 19.886], ["N", 2.164, 0.715, 20.112], ["Ta", 0.721, 9.673, 20.581], ["N", 2.164, 3.564, 20.826], ["Ta", 0.721, 1.934, 21.294], ["N", 2.164, 6.417, 21.531], ["Ta", 0.721, 4.787, 22.0], ["N", 2.164, 9.268, 22.234], ["Ta", 0.721, 7.638, 22.704]], "upper_crystal": {"fills_the_heights_above_A": 22.824, "vectors_A": [[-2.8847, 0.0, 0.0], [0.0, -10.5877, 0.0], [0.0, 2.8505, 0.7053]], "atoms_A": [["Ta", 3.606, 8.859, 17.769], ["N", 2.164, 8.452, 19.415]]}}, "notes_on_the_results": {"doubts": ["Few or none of the search's random starts led straight to this form, so a lower one may well exist.", "In r²SCAN, PBEsol, LAK and PBEsol+SOC: a crystal has few channels. ", "In PBEsol+SOC: the program warned of short lead.", "In PBEsol+SOC: the program warned of cutoff below recommended."]}, "run_times": ["r²SCAN relaxation between two leads, in our DFT code (94 atoms): 248 s on 32 vCPUs (Intel Xeon).", "r²SCAN transmission in our DFT code, in which at least one calculation stopped for want of memory: 961 s on 32 vCPUs (AMD EPYC).", "r²SCAN transmission in our DFT code (196 atoms): 207 s on one H100.", "PBEsol transmission in our DFT code, in which at least one calculation stopped for want of memory: 980 s on 32 vCPUs (Intel Xeon).", "PBEsol transmission in our DFT code (196 atoms): 189 s on one H100.", "LAK transmission in our DFT code, in which at least one calculation stopped for want of memory: 151 s on 32 vCPUs (AMD EPYC).", "LAK transmission in our DFT code (196 atoms): 259 s on one H100.", "transmission in our DFT code, with no result as it ran out of memory: 455 s on one H100.", "PBEsol+SOC transmission in our DFT code, in which at least one calculation stopped for want of memory: 569 s on 32 vCPUs (AMD EPYC).", "PBEsol+SOC transmission in our DFT code (196 atoms): 1,827 s on one H100."]}